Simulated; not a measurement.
{"material": "amorphous Ti₀.₈Tb₀.₂O₁.₁₆N₀.₅ on GaN", "family": "amorphous insulators on GaN and silicon carbide", "design": {"channel": "GaN", "host": "Ti", "guest": "Tb", "share": 0.2, "nitrogen": 0.3}, "what": "one periodic stack of amorphous Ti₀.₈Tb₀.₂O₁.₁₆N₀.₅ and GaN(0001), with two interfaces", "formula": "Ga120Tb8Ti32H18N142O52", "method": "Quenched from the melt with the learned potential PET-MAD, and partly relaxed in r²SCAN (our DFT code) with the channel's inner planes held. The barriers use this stack's line-up, HSE06 edges for the channel, and dielectric-dependent PBE0 edges for the vibrating glass. The channel is two mirrored halves, whose backs are capped with hydrogen and face each other across a gap.", "check_against_measurements": {"summary": "Barriers for holes were compared with 18 photoemission values from three groups, mostly of simple oxides on GaN. A change of insulator within one group's values was 0.63 eV off, against 1.03 eV for predicting no change, but among the metal oxides alone it was hardly better than predicting no change. Barriers for electrons failed the same check (1.6 eV off, no better than no change), and oxynitrides, the interface's own dipole and the other properties are unchecked.", "properties": {"barrier for holes": {"bar": "missed, with an error in a change of 0.63 eV, where 0.5 was allowed and predicting no change gives 1.03", "least_change_taken_as_resolved": "0.65 eV"}}, "failed": {"barrier for electrons": "an error in a change of 1.63 eV, against a bar of 0.50 and 1.60 for predicting no change"}}, "known_limit": "Against 12 measured cases on GaN and SiC, ten of this method's conduction edges were within about 0.8 eV, as often high as low. MgO's was about 3 eV too low, and that of an oxide of Al and Ti 1.5 eV too high. So a change in the barrier for electrons between insulators was no better than predicting none. Where our DFT code holds a lanthanide's 4f shell in the core, it uses pslibrary's PAW files with an added f projector. That projector was set by agreement with VASP, so a repeat in VASP isn't wholly independent.", "caveats": ["The learned potential treated Tb as Y. DFT has Tb with its 4f shell in the core, so the edges leave out any 4f levels.", "By our own rule, a cell is partly crystallised if its cations' strongest Bragg peak is over half a perfect crystal's. Glassy ones have 0.15 to 0.4 of it, and some lie between.", "The hybrid's gaps of these glasses can miss those of real films by about 2 eV either way. Silica's is 9.9 eV against a measured 8.9 (Afanas'ev and Stesmans, 2000), and MgO's barriers on GaN are 2.3 eV for holes and 0.1 for electrons, against a measured 1.2 and 2.8 (Supardan and colleagues, 2019)."], "against_photoemission": "This very pair wasn't compared. In the check's TiO₂ on GaN, the insulator's conduction edge over the channel's valence edge is 0.53 eV above one group's measured value, and the barrier for holes is 0.34 eV above one group's measured value. Nitrogen moves the valence edge, and this design may miss by another amount.", "quench_ps": 13.8, "partly_crystallised": false, "strongest_bragg_peak_of_the_cations": 0.298, "barriers_ev": {"electrons": 0.088, "holes": -0.046}, "r2scan_gap_at_one_k_point_ev": 1.897, "largest_force_left_ev_angstrom": 0.129, "structure_from_learned_potential": {"lattice_angstrom": [[9.567, 5.524, 0.0], [-9.567, 5.524, 0.0], [0.0, 0.0, 44.328]], "sites_fractional": [["Ga", 0.0059, 0.5024, 0.6307], ["Ga", 0.1726, 0.8401, 0.6341], ["Ga", 0.0072, 0.0089, 0.6312], ["Ga", 0.1703, 0.3384, 0.6335], ["Ga", 0.3382, 0.6693, 0.6332], ["Ga", 0.3405, 0.1743, 0.6319], ["Ga", 0.5071, 0.5052, 0.6343], ["Ga", 0.6711, 0.8378, 0.6341], ["Ga", 0.5071, 0.0038, 0.6322], ["Ga", 0.6709, 0.3389, 0.6311], ["Ga", 0.8378, 0.6704, 0.6307], ["Ga", 0.838, 0.1702, 0.6332], ["N", 0.1717, 0.6725, 0.619], ["N", 0.3396, 0.0055, 0.6189], ["N", 0.1731, 0.1735, 0.6175], ["N", 0.3396, 0.5024, 0.619], ["N", 0.5051, 0.8363, 0.6182], ["N", 0.5065, 0.341, 0.6175], ["N", 0.6701, 0.6712, 0.6186], ["N", 0.8361, 0.0029, 0.6183], ["N", 0.6725, 0.1722, 0.618], ["N", 0.8391, 0.5041, 0.6173], ["N", 0.0054, 0.8392, 0.6189], ["N", 0.0038, 0.3353, 0.6175], ["Ga", 0.1678, 0.6679, 0.5746], ["Ga", 0.3342, 0.0007, 0.5746], ["Ga", 0.1676, 0.1681, 0.574], ["Ga", 0.3343, 0.4999, 0.5749], ["Ga", 0.5009, 0.8335, 0.5745], ["Ga", 0.5007, 0.3348, 0.574], ["Ga", 0.6662, 0.6671, 0.5745], ["Ga", 0.8331, 0.0001, 0.5744], ["Ga", 0.6676, 0.1672, 0.5742], ["Ga", 0.8339, 0.5001, 0.5736], ["Ga", 0.0012, 0.8344, 0.5744], ["Ga", 0.0004, 0.3329, 0.574], ["N", 0.0, 0.5, 0.5599], ["N", 0.1667, 0.8333, 0.5599], ["N", 0.0, 0.0, 0.5599], ["N", 0.1667, 0.3333, 0.5599], ["N", 0.3333, 0.6667, 0.5599], ["N", 0.3333, 0.1667, 0.5599], ["N", 0.5, 0.5, 0.5599], ["N", 0.6667, 0.8333, 0.5599], ["N", 0.5, 0.0, 0.5599], ["N", 0.6667, 0.3333, 0.5599], ["N", 0.8333, 0.6667, 0.5599], ["N", 0.8333, 0.1667, 0.5599], ["Ga", 0.0, 0.5, 0.5158], ["Ga", 0.1667, 0.8333, 0.5158], ["Ga", 0.0, 0.0, 0.5158], ["Ga", 0.1667, 0.3333, 0.5158], ["Ga", 0.3333, 0.6667, 0.5158], ["Ga", 0.3333, 0.1667, 0.5158], ["Ga", 0.5, 0.5, 0.5158], ["Ga", 0.6667, 0.8333, 0.5158], ["Ga", 0.5, 0.0, 0.5158], ["Ga", 0.6667, 0.3333, 0.5158], ["Ga", 0.8333, 0.6667, 0.5158], ["Ga", 0.8333, 0.1667, 0.5158], ["N", 0.1667, 0.6667, 0.5013], ["N", 0.3333, 1.0, 0.5013], ["N", 0.1667, 0.1667, 0.5013], ["N", 0.3333, 0.5, 0.5013], ["N", 0.5, 0.8333, 0.5013], ["N", 0.5, 0.3333, 0.5013], ["N", 0.6667, 0.6667, 0.5013], ["N", 0.8333, 1.0, 0.5013], ["N", 0.6667, 0.1667, 0.5013], ["N", 0.8333, 0.5, 0.5013], ["N", 0.0, 0.8333, 0.5013], ["N", 1.0, 0.3333, 0.5013], ["Ga", 0.1667, 0.6667, 0.4572], ["Ga", 0.3333, 1.0, 0.4572], ["Ga", 0.1667, 0.1667, 0.4572], ["Ga", 0.3333, 0.5, 0.4572], ["Ga", 0.5, 0.8333, 0.4572], ["Ga", 0.5, 0.3333, 0.4572], ["Ga", 0.6667, 0.6667, 0.4572], ["Ga", 0.8333, 1.0, 0.4572], ["Ga", 0.6667, 0.1667, 0.4572], ["Ga", 0.8333, 0.5, 0.4572], ["Ga", 0.0, 0.8333, 0.4572], ["Ga", 1.0, 0.3333, 0.4572], ["N", 0.0, 0.5, 0.4427], ["N", 0.1667, 0.8333, 0.4427], ["N", 0.0, 0.0, 0.4427], ["N", 0.1667, 0.3333, 0.4427], ["N", 0.3333, 0.6667, 0.4427], ["N", 0.3333, 0.1667, 0.4427], ["N", 0.5, 0.5, 0.4427], ["N", 0.6667, 0.8333, 0.4427], ["N", 0.5, 0.0, 0.4427], ["N", 0.6667, 0.3333, 0.4427], ["N", 0.8333, 0.6667, 0.4427], ["N", 0.8333, 0.1667, 0.4427], ["Ga", 0.0, 0.5, 0.3986], ["Ga", 0.1667, 0.8333, 0.3986], ["Ga", 0.0, 0.0, 0.3986], ["Ga", 0.1667, 0.3333, 0.3986], ["Ga", 0.3333, 0.6667, 0.3986], ["Ga", 0.3333, 0.1667, 0.3986], ["Ga", 0.5, 0.5, 0.3986], ["Ga", 0.6667, 0.8333, 0.3986], ["Ga", 0.5, 0.0, 0.3986], ["Ga", 0.6667, 0.3333, 0.3986], ["Ga", 0.8333, 0.6667, 0.3986], ["Ga", 0.8333, 0.1667, 0.3986], ["N", 0.1667, 0.6667, 0.3842], ["N", 0.3333, 1.0, 0.3842], ["N", 0.1667, 0.1667, 0.3842], ["N", 0.3333, 0.5, 0.3842], ["N", 0.5, 0.8333, 0.3842], ["N", 0.5, 0.3333, 0.3842], ["N", 0.6667, 0.6667, 0.3842], ["N", 0.8333, 1.0, 0.3842], ["N", 0.6667, 0.1667, 0.3842], ["N", 0.8333, 0.5, 0.3842], ["N", 0.0, 0.8333, 0.3842], ["N", 1.0, 0.3333, 0.3842], ["H", 0.3333, 1.0, 0.3611], ["H", 0.1667, 0.1667, 0.3611], ["H", 0.3333, 0.5, 0.3611], ["H", 0.5, 0.8333, 0.3611], ["H", 0.6667, 0.6667, 0.3611], ["H", 0.6667, 0.1667, 0.3611], ["H", 0.8333, 0.5, 0.3611], ["H", 0.0, 0.8333, 0.3611], ["H", 1.0, 0.3333, 0.3611], ["Ga", 0.9999, 0.5012, 0.0007], ["Ga", 0.1626, 0.8307, 0.9987], ["Ga", 0.9938, 0.9956, 0.0015], ["Ga", 0.1651, 0.3316, 0.0], ["Ga", 0.3338, 0.6682, 0.9994], ["Ga", 0.3245, 0.1574, 0.001], ["Ga", 0.4963, 0.4933, 0.9989], ["Ga", 0.6615, 0.8281, 0.0014], ["Ga", 0.4959, 0.9996, 0.9998], ["Ga", 0.6649, 0.3281, 0.9989], ["Ga", 0.8326, 0.6621, 0.0002], ["Ga", 0.8328, 0.165, 0.0008], ["N", 0.1658, 0.6665, 0.0142], ["N", 0.3271, 0.9946, 0.0152], ["N", 0.1607, 0.1635, 0.0154], ["N", 0.3328, 0.5005, 0.0136], ["N", 0.4984, 0.834, 0.0148], ["N", 0.4968, 0.3256, 0.0134], ["N", 0.6626, 0.6586, 0.0143], ["N", 0.8284, 0.9972, 0.0151], ["N", 0.6654, 0.1637, 0.0143], ["N", 0.8293, 0.495, 0.0144], ["N", 0.9974, 0.8299, 0.0149], ["N", 0.0001, 0.3338, 0.0144], ["Ga", 0.1669, 0.6672, 0.0583], ["Ga", 0.3323, 0.999, 0.0587], ["Ga", 0.1661, 0.1664, 0.0589], ["Ga", 0.3337, 0.5005, 0.058], ["Ga", 0.4997, 0.8337, 0.0585], ["Ga", 0.5, 0.3324, 0.058], ["Ga", 0.6662, 0.6651, 0.0583], ["Ga", 0.8328, 0.9998, 0.0589], ["Ga", 0.6663, 0.1663, 0.0584], ["Ga", 0.8326, 0.4992, 0.0585], ["Ga", 0.0003, 0.8328, 0.0586], ["Ga", 0.0004, 0.3336, 0.0585], ["N", 0.0, 0.5, 0.073], ["N", 0.1667, 0.8333, 0.073], ["N", 0.0, 0.0, 0.073], ["N", 0.1667, 0.3333, 0.073], ["N", 0.3333, 0.6667, 0.073], ["N", 0.3333, 0.1667, 0.073], ["N", 0.5, 0.5, 0.073], ["N", 0.6667, 0.8333, 0.073], ["N", 0.5, 0.0, 0.073], ["N", 0.6667, 0.3333, 0.073], ["N", 0.8333, 0.6667, 0.073], ["N", 0.8333, 0.1667, 0.073], ["Ga", 0.0, 0.5, 0.1172], ["Ga", 0.1667, 0.8333, 0.1172], ["Ga", 0.0, 0.0, 0.1172], ["Ga", 0.1667, 0.3333, 0.1172], ["Ga", 0.3333, 0.6667, 0.1172], ["Ga", 0.3333, 0.1667, 0.1172], ["Ga", 0.5, 0.5, 0.1172], ["Ga", 0.6667, 0.8333, 0.1172], ["Ga", 0.5, 0.0, 0.1172], ["Ga", 0.6667, 0.3333, 0.1172], ["Ga", 0.8333, 0.6667, 0.1172], ["Ga", 0.8333, 0.1667, 0.1172], ["N", 0.1667, 0.6667, 0.1316], ["N", 0.3333, 1.0, 0.1316], ["N", 0.1667, 0.1667, 0.1316], ["N", 0.3333, 0.5, 0.1316], ["N", 0.5, 0.8333, 0.1316], ["N", 0.5, 0.3333, 0.1316], ["N", 0.6667, 0.6667, 0.1316], ["N", 0.8333, 1.0, 0.1316], ["N", 0.6667, 0.1667, 0.1316], ["N", 0.8333, 0.5, 0.1316], ["N", 0.0, 0.8333, 0.1316], ["N", 1.0, 0.3333, 0.1316], ["Ga", 0.1667, 0.6667, 0.1758], ["Ga", 0.3333, 1.0, 0.1758], ["Ga", 0.1667, 0.1667, 0.1758], ["Ga", 0.3333, 0.5, 0.1758], ["Ga", 0.5, 0.8333, 0.1758], ["Ga", 0.5, 0.3333, 0.1758], ["Ga", 0.6667, 0.6667, 0.1758], ["Ga", 0.8333, 1.0, 0.1758], ["Ga", 0.6667, 0.1667, 0.1758], ["Ga", 0.8333, 0.5, 0.1758], ["Ga", 0.0, 0.8333, 0.1758], ["Ga", 1.0, 0.3333, 0.1758], ["N", 0.0, 0.5, 0.1902], ["N", 0.1667, 0.8333, 0.1902], ["N", 0.0, 0.0, 0.1902], ["N", 0.1667, 0.3333, 0.1902], ["N", 0.3333, 0.6667, 0.1902], ["N", 0.3333, 0.1667, 0.1902], ["N", 0.5, 0.5, 0.1902], ["N", 0.6667, 0.8333, 0.1902], ["N", 0.5, 0.0, 0.1902], ["N", 0.6667, 0.3333, 0.1902], ["N", 0.8333, 0.6667, 0.1902], ["N", 0.8333, 0.1667, 0.1902], ["Ga", 0.0, 0.5, 0.2344], ["Ga", 0.1667, 0.8333, 0.2344], ["Ga", 0.0, 0.0, 0.2344], ["Ga", 0.1667, 0.3333, 0.2344], ["Ga", 0.3333, 0.6667, 0.2344], ["Ga", 0.3333, 0.1667, 0.2344], ["Ga", 0.5, 0.5, 0.2344], ["Ga", 0.6667, 0.8333, 0.2344], ["Ga", 0.5, 0.0, 0.2344], ["Ga", 0.6667, 0.3333, 0.2344], ["Ga", 0.8333, 0.6667, 0.2344], ["Ga", 0.8333, 0.1667, 0.2344], ["N", 0.1667, 0.6667, 0.2488], ["N", 0.3333, 1.0, 0.2488], ["N", 0.1667, 0.1667, 0.2488], ["N", 0.3333, 0.5, 0.2488], ["N", 0.5, 0.8333, 0.2488], ["N", 0.5, 0.3333, 0.2488], ["N", 0.6667, 0.6667, 0.2488], ["N", 0.8333, 1.0, 0.2488], ["N", 0.6667, 0.1667, 0.2488], ["N", 0.8333, 0.5, 0.2488], ["N", 0.0, 0.8333, 0.2488], ["N", 1.0, 0.3333, 0.2488], ["H", 0.3333, 1.0, 0.2718], ["H", 0.1667, 0.1667, 0.2718], ["H", 0.3333, 0.5, 0.2718], ["H", 0.5, 0.8333, 0.2718], ["H", 0.6667, 0.6667, 0.2718], ["H", 0.6667, 0.1667, 0.2718], ["H", 0.8333, 0.5, 0.2718], ["H", 0.0, 0.8333, 0.2718], ["H", 1.0, 0.3333, 0.2718], ["Ti", 0.845, 0.4972, 0.6917], ["O", 0.8299, 0.6458, 0.6725], ["O", 0.3718, 0.5831, 0.8367], ["O", 0.0235, 0.0537, 0.6725], ["O", 0.4622, 0.4384, 0.9583], ["Ti", 0.992, 0.3193, 0.6976], ["Ti", 0.0196, 0.678, 0.9268], ["O", 0.9889, 0.2724, 0.9074], ["O", 0.3929, 0.8575, 0.8292], ["O", 0.4276, 0.2092, 0.9102], ["N", 0.1911, 0.1782, 0.854], ["O", 0.3184, 0.3918, 0.8985], ["Ti", 0.7902, 0.7586, 0.8118], ["O", 0.6849, 0.311, 0.9565], ["O", 0.678, 0.1653, 0.7743], ["Ti", 0.9364, 0.1069, 0.9315], ["Ti", 0.6679, 0.8649, 0.7617], ["O", 0.7115, 0.0955, 0.8529], ["O", 0.7187, 0.5598, 0.7908], ["O", 0.7454, 0.3573, 0.8372], ["O", 0.084, 0.3545, 0.8541], ["O", 0.4341, 0.6724, 0.7273], ["Ti", 0.0086, 0.1514, 0.7683], ["Ti", 0.4329, 0.7303, 0.8113], ["N", 0.8158, 0.9663, 0.9048], ["Ti", 0.2356, 0.9237, 0.7125], ["O", 0.9877, 0.4859, 0.673], ["O", 0.8315, 0.582, 0.7271], ["O", 0.1821, 0.7259, 0.9049], ["N", 0.8413, 0.1708, 0.6766], ["O", 0.1554, 0.8979, 0.8307], ["Ti", 0.849, 0.3489, 0.9381], ["Ti", 0.0946, 0.0239, 0.8267], ["Ti", 0.8632, 0.0046, 0.6964], ["O", 0.9487, 0.8048, 0.7865], ["Ti", 0.5709, 0.5601, 0.7685], ["O", 0.9859, 0.5067, 0.9588], ["Ti", 0.1373, 0.2777, 0.8844], ["N", 0.4689, 0.9502, 0.902], ["N", 0.8903, 0.8696, 0.7162], ["Tb", 0.2351, 0.3627, 0.8174], ["N", 0.537, 0.1771, 0.7236], ["Tb", 0.1948, 0.8189, 0.7877], ["N", 0.1558, 0.8299, 0.9546], ["N", 0.1102, 0.8013, 0.7401], ["Tb", 0.5684, 0.1089, 0.8184], ["N", 0.4651, 0.0095, 0.9582], ["O", 0.3821, 0.888, 0.722], ["Tb", 0.7428, 0.3843, 0.7614], ["Tb", 0.3678, 0.2226, 0.7635], ["Tb", 0.5114, 0.5868, 0.8752], ["N", 0.3502, 0.2174, 0.6736], ["Ti", 0.3814, 0.2332, 0.8703], ["O", 0.1399, 0.4833, 0.7259], ["Ti", 0.7878, 0.784, 0.94], ["O", 0.9045, 0.9174, 0.8381], ["O", 0.5919, 0.8122, 0.865], ["N", 0.9909, 0.826, 0.9073], ["O", 0.3919, 0.4347, 0.7808], ["N", 0.9637, 0.973, 0.9584], ["Tb", 0.2907, 0.8829, 0.8679], ["O", 0.2606, 0.6468, 0.7878], ["Ti", 0.5302, 0.038, 0.7506], ["Ti", 0.6497, 0.9718, 0.8847], ["Ti", 0.4835, 0.8196, 0.6995], ["O", 0.1796, 0.8647, 0.6751], ["Ti", 0.1995, 0.2007, 0.6958], ["O", 0.2746, 0.1336, 0.9598], ["Ti", 0.6628, 0.1824, 0.6944], ["O", 0.3426, 0.7017, 0.9583], ["O", 0.541, 0.517, 0.6779], ["N", 0.6678, 0.3445, 0.6751], ["Ti", 0.1101, 0.976, 0.9377], ["O", 0.5399, 0.0094, 0.6735], ["N", 0.6885, 0.8404, 0.678], ["O", 0.8332, 0.342, 0.718], ["O", 0.2211, 0.0832, 0.7251], ["O", 0.9716, 0.5313, 0.7748], ["N", 0.6112, 0.7261, 0.7972], ["O", 0.4166, 0.1074, 0.8524], ["O", 0.3295, 0.3585, 0.7186], ["Ti", 0.1072, 0.4969, 0.7676], ["N", 0.3563, 0.6709, 0.6751], ["Ti", 0.5015, 0.3483, 0.6979], ["O", 0.5643, 0.4138, 0.7402], ["Ti", 0.7226, 0.7095, 0.6991], ["O", 0.7181, 0.1955, 0.9083], ["N", 0.1587, 0.3521, 0.6764], ["Ti", 0.537, 0.1281, 0.9254], ["O", 0.8994, 0.4786, 0.906], ["O", 0.1181, 0.1317, 0.914], ["N", 0.1476, 0.1334, 0.7906], ["O", 0.3808, 0.0241, 0.7764], ["O", 0.8376, 0.993, 0.7771], ["Tb", 0.8704, 0.3178, 0.8697], ["Ti", 0.3142, 0.305, 0.9399], ["O", 0.7459, 0.6494, 0.8456], ["Ti", 0.6463, 0.4386, 0.8271], ["N", 0.491, 0.3981, 0.8506], ["Ti", 0.931, 0.7628, 0.7451], ["O", 0.8577, 0.186, 0.9587], ["O", 0.659, 0.7998, 0.9606], ["N", 0.0551, 0.3229, 0.7838], ["O", 0.5258, 0.8883, 0.7794], ["N", 0.7041, 0.6865, 0.9039], ["N", 0.6657, 0.7051, 0.7402], ["O", 0.6538, 0.9751, 0.7272], ["Ti", 0.3366, 0.8358, 0.938], ["O", 0.1761, 0.3182, 0.9586], ["Ti", 0.8413, 0.8174, 0.881], ["Ti", 0.3038, 0.5225, 0.7045], ["O", 0.8446, 0.667, 0.9581], ["O", 0.0003, 0.1738, 0.7241], ["O", 0.5508, 0.297, 0.7977]]}, "structure_after_r2scan": {"lattice_angstrom": [[9.567, 5.524, 0.0], [-9.567, 5.524, 0.0], [0.0, 0.0, 44.328]], "sites_fractional": [["Ga", 0.0046, 0.5018, 0.6308], ["Ga", 0.1709, 0.839, 0.6339], ["Ga", 0.0063, 0.0082, 0.6312], ["Ga", 0.1691, 0.3382, 0.6336], ["Ga", 0.3374, 0.669, 0.6333], ["Ga", 0.3394, 0.174, 0.6322], ["Ga", 0.5066, 0.5053, 0.6343], ["Ga", 0.6706, 0.8372, 0.6343], ["Ga", 0.5057, 0.0026, 0.6326], ["Ga", 0.6695, 0.3378, 0.6315], ["Ga", 0.837, 0.6695, 0.6309], ["Ga", 0.8366, 0.169, 0.6335], ["N", 0.1706, 0.6717, 0.619], ["N", 0.3386, 0.0049, 0.6191], ["N", 0.1725, 0.1734, 0.6176], ["N", 0.3391, 0.5023, 0.619], ["N", 0.5046, 0.836, 0.6184], ["N", 0.5057, 0.3409, 0.6177], ["N", 0.6698, 0.6708, 0.6186], ["N", 0.8356, 0.0025, 0.6183], ["N", 0.6708, 0.1711, 0.6182], ["N", 0.8378, 0.5031, 0.6174], ["N", 0.0041, 0.8384, 0.6188], ["N", 0.0024, 0.3348, 0.6177], ["Ga", 0.1677, 0.6678, 0.5746], ["Ga", 0.3342, 0.0007, 0.5748], ["Ga", 0.1676, 0.1682, 0.5741], ["Ga", 0.3342, 0.4999, 0.5749], ["Ga", 0.5009, 0.8336, 0.5746], ["Ga", 0.5006, 0.3348, 0.5741], ["Ga", 0.6662, 0.6672, 0.5746], ["Ga", 0.8329, 0.0001, 0.5745], ["Ga", 0.6674, 0.1671, 0.5744], ["Ga", 0.8337, 0.5, 0.5738], ["Ga", 0.0009, 0.8342, 0.5744], ["Ga", 0.0002, 0.3328, 0.5742], ["N", 0.0, 0.5, 0.5599], ["N", 0.1667, 0.8333, 0.5599], ["N", 0.0, 0.0, 0.5599], ["N", 0.1667, 0.3333, 0.5599], ["N", 0.3333, 0.6667, 0.5599], ["N", 0.3333, 0.1667, 0.5599], ["N", 0.5, 0.5, 0.5599], ["N", 0.6667, 0.8333, 0.5599], ["N", 0.5, 0.0, 0.5599], ["N", 0.6667, 0.3333, 0.5599], ["N", 0.8333, 0.6667, 0.5599], ["N", 0.8333, 0.1667, 0.5599], ["Ga", 0.0, 0.5, 0.5158], ["Ga", 0.1667, 0.8333, 0.5158], ["Ga", 0.0, 0.0, 0.5158], ["Ga", 0.1667, 0.3333, 0.5158], ["Ga", 0.3333, 0.6667, 0.5158], ["Ga", 0.3333, 0.1667, 0.5158], ["Ga", 0.5, 0.5, 0.5158], ["Ga", 0.6667, 0.8333, 0.5158], ["Ga", 0.5, 0.0, 0.5158], ["Ga", 0.6667, 0.3333, 0.5158], ["Ga", 0.8333, 0.6667, 0.5158], ["Ga", 0.8333, 0.1667, 0.5158], ["N", 0.1667, 0.6667, 0.5013], ["N", 0.3333, 1.0, 0.5013], ["N", 0.1667, 0.1667, 0.5013], ["N", 0.3333, 0.5, 0.5013], ["N", 0.5, 0.8333, 0.5013], ["N", 0.5, 0.3333, 0.5013], ["N", 0.6667, 0.6667, 0.5013], ["N", 0.8333, 1.0, 0.5013], ["N", 0.6667, 0.1667, 0.5013], ["N", 0.8333, 0.5, 0.5013], ["N", 0.0, 0.8333, 0.5013], ["N", 1.0, 0.3333, 0.5013], ["Ga", 0.1667, 0.6667, 0.4572], ["Ga", 0.3333, 1.0, 0.4572], ["Ga", 0.1667, 0.1667, 0.4572], ["Ga", 0.3333, 0.5, 0.4572], ["Ga", 0.5, 0.8333, 0.4572], ["Ga", 0.5, 0.3333, 0.4572], ["Ga", 0.6667, 0.6667, 0.4572], ["Ga", 0.8333, 1.0, 0.4572], ["Ga", 0.6667, 0.1667, 0.4572], ["Ga", 0.8333, 0.5, 0.4572], ["Ga", 0.0, 0.8333, 0.4572], ["Ga", 1.0, 0.3333, 0.4572], ["N", 0.0, 0.5, 0.4427], ["N", 0.1667, 0.8333, 0.4427], ["N", 0.0, 0.0, 0.4427], ["N", 0.1667, 0.3333, 0.4427], ["N", 0.3333, 0.6667, 0.4427], ["N", 0.3333, 0.1667, 0.4427], ["N", 0.5, 0.5, 0.4427], ["N", 0.6667, 0.8333, 0.4427], ["N", 0.5, 0.0, 0.4427], ["N", 0.6667, 0.3333, 0.4427], ["N", 0.8333, 0.6667, 0.4427], ["N", 0.8333, 0.1667, 0.4427], ["Ga", 0.0, 0.5, 0.3986], ["Ga", 0.1667, 0.8333, 0.3986], ["Ga", 0.0, 0.0, 0.3986], ["Ga", 0.1667, 0.3333, 0.3986], ["Ga", 0.3333, 0.6667, 0.3986], ["Ga", 0.3333, 0.1667, 0.3986], ["Ga", 0.5, 0.5, 0.3986], ["Ga", 0.6667, 0.8333, 0.3986], ["Ga", 0.5, 0.0, 0.3986], ["Ga", 0.6667, 0.3333, 0.3986], ["Ga", 0.8333, 0.6667, 0.3986], ["Ga", 0.8333, 0.1667, 0.3986], ["N", 0.1667, 0.6667, 0.3842], ["N", 0.3333, 1.0, 0.3842], ["N", 0.1667, 0.1667, 0.3842], ["N", 0.3333, 0.5, 0.3842], ["N", 0.5, 0.8333, 0.3842], ["N", 0.5, 0.3333, 0.3842], ["N", 0.6667, 0.6667, 0.3842], ["N", 0.8333, 1.0, 0.3842], ["N", 0.6667, 0.1667, 0.3842], ["N", 0.8333, 0.5, 0.3842], ["N", 0.0, 0.8333, 0.3842], ["N", 1.0, 0.3333, 0.3842], ["H", 0.3333, 1.0, 0.3611], ["H", 0.1667, 0.1667, 0.3611], ["H", 0.3333, 0.5, 0.3611], ["H", 0.5, 0.8333, 0.3611], ["H", 0.6667, 0.6667, 0.3611], ["H", 0.6667, 0.1667, 0.3611], ["H", 0.8333, 0.5, 0.3611], ["H", 0.0, 0.8333, 0.3611], ["H", 1.0, 0.3333, 0.3611], ["Ga", 0.9988, 0.5001, 0.0008], ["Ga", 0.1615, 0.8304, 0.9987], ["Ga", 0.9931, 0.9952, 0.0017], ["Ga", 0.1643, 0.331, 0.0002], ["Ga", 0.3326, 0.6679, 0.9997], ["Ga", 0.3237, 0.1569, 0.0011], ["Ga", 0.4949, 0.4924, 0.999], ["Ga", 0.6604, 0.8271, 0.0017], ["Ga", 0.495, 0.9993, 0.9997], ["Ga", 0.6641, 0.328, 0.9994], ["Ga", 0.8317, 0.6614, 0.0003], ["Ga", 0.8317, 0.1644, 0.0011], ["N", 0.1647, 0.6659, 0.0143], ["N", 0.3264, 0.9942, 0.0153], ["N", 0.1602, 0.1632, 0.0155], ["N", 0.332, 0.5001, 0.0136], ["N", 0.4976, 0.8336, 0.0148], ["N", 0.4957, 0.3251, 0.0136], ["N", 0.6619, 0.6578, 0.0144], ["N", 0.8274, 0.9966, 0.0152], ["N", 0.6646, 0.1633, 0.0145], ["N", 0.8289, 0.4948, 0.0146], ["N", 0.9964, 0.8294, 0.0151], ["N", 0.9992, 0.3331, 0.0145], ["Ga", 0.1667, 0.6673, 0.0583], ["Ga", 0.3321, 0.9989, 0.0587], ["Ga", 0.1659, 0.1664, 0.059], ["Ga", 0.3335, 0.5005, 0.0581], ["Ga", 0.4996, 0.8338, 0.0585], ["Ga", 0.4998, 0.3323, 0.0581], ["Ga", 0.6661, 0.6649, 0.0584], ["Ga", 0.8327, 0.9998, 0.059], ["Ga", 0.6661, 0.1661, 0.0584], ["Ga", 0.8325, 0.4993, 0.0585], ["Ga", 0.0002, 0.8328, 0.0586], ["Ga", 0.0004, 0.3337, 0.0586], ["N", 0.0, 0.5, 0.073], ["N", 0.1667, 0.8333, 0.073], ["N", 0.0, 0.0, 0.073], ["N", 0.1667, 0.3333, 0.073], ["N", 0.3333, 0.6667, 0.073], ["N", 0.3333, 0.1667, 0.073], ["N", 0.5, 0.5, 0.073], ["N", 0.6667, 0.8333, 0.073], ["N", 0.5, 0.0, 0.073], ["N", 0.6667, 0.3333, 0.073], ["N", 0.8333, 0.6667, 0.073], ["N", 0.8333, 0.1667, 0.073], ["Ga", 0.0, 0.5, 0.1172], ["Ga", 0.1667, 0.8333, 0.1172], ["Ga", 0.0, 0.0, 0.1172], ["Ga", 0.1667, 0.3333, 0.1172], ["Ga", 0.3333, 0.6667, 0.1172], ["Ga", 0.3333, 0.1667, 0.1172], ["Ga", 0.5, 0.5, 0.1172], ["Ga", 0.6667, 0.8333, 0.1172], ["Ga", 0.5, 0.0, 0.1172], ["Ga", 0.6667, 0.3333, 0.1172], ["Ga", 0.8333, 0.6667, 0.1172], ["Ga", 0.8333, 0.1667, 0.1172], ["N", 0.1667, 0.6667, 0.1316], ["N", 0.3333, 1.0, 0.1316], ["N", 0.1667, 0.1667, 0.1316], ["N", 0.3333, 0.5, 0.1316], ["N", 0.5, 0.8333, 0.1316], ["N", 0.5, 0.3333, 0.1316], ["N", 0.6667, 0.6667, 0.1316], ["N", 0.8333, 1.0, 0.1316], ["N", 0.6667, 0.1667, 0.1316], ["N", 0.8333, 0.5, 0.1316], ["N", 0.0, 0.8333, 0.1316], ["N", 1.0, 0.3333, 0.1316], ["Ga", 0.1667, 0.6667, 0.1758], ["Ga", 0.3333, 1.0, 0.1758], ["Ga", 0.1667, 0.1667, 0.1758], ["Ga", 0.3333, 0.5, 0.1758], ["Ga", 0.5, 0.8333, 0.1758], ["Ga", 0.5, 0.3333, 0.1758], ["Ga", 0.6667, 0.6667, 0.1758], ["Ga", 0.8333, 1.0, 0.1758], ["Ga", 0.6667, 0.1667, 0.1758], ["Ga", 0.8333, 0.5, 0.1758], ["Ga", 0.0, 0.8333, 0.1758], ["Ga", 1.0, 0.3333, 0.1758], ["N", 0.0, 0.5, 0.1902], ["N", 0.1667, 0.8333, 0.1902], ["N", 0.0, 0.0, 0.1902], ["N", 0.1667, 0.3333, 0.1902], ["N", 0.3333, 0.6667, 0.1902], ["N", 0.3333, 0.1667, 0.1902], ["N", 0.5, 0.5, 0.1902], ["N", 0.6667, 0.8333, 0.1902], ["N", 0.5, 0.0, 0.1902], ["N", 0.6667, 0.3333, 0.1902], ["N", 0.8333, 0.6667, 0.1902], ["N", 0.8333, 0.1667, 0.1902], ["Ga", 0.0, 0.5, 0.2344], ["Ga", 0.1667, 0.8333, 0.2344], ["Ga", 0.0, 0.0, 0.2344], ["Ga", 0.1667, 0.3333, 0.2344], ["Ga", 0.3333, 0.6667, 0.2344], ["Ga", 0.3333, 0.1667, 0.2344], ["Ga", 0.5, 0.5, 0.2344], ["Ga", 0.6667, 0.8333, 0.2344], ["Ga", 0.5, 0.0, 0.2344], ["Ga", 0.6667, 0.3333, 0.2344], ["Ga", 0.8333, 0.6667, 0.2344], ["Ga", 0.8333, 0.1667, 0.2344], ["N", 0.1667, 0.6667, 0.2488], ["N", 0.3333, 1.0, 0.2488], ["N", 0.1667, 0.1667, 0.2488], ["N", 0.3333, 0.5, 0.2488], ["N", 0.5, 0.8333, 0.2488], ["N", 0.5, 0.3333, 0.2488], ["N", 0.6667, 0.6667, 0.2488], ["N", 0.8333, 1.0, 0.2488], ["N", 0.6667, 0.1667, 0.2488], ["N", 0.8333, 0.5, 0.2488], ["N", 0.0, 0.8333, 0.2488], ["N", 1.0, 0.3333, 0.2488], ["H", 0.3333, 1.0, 0.2718], ["H", 0.1667, 0.1667, 0.2718], ["H", 0.3333, 0.5, 0.2718], ["H", 0.5, 0.8333, 0.2718], ["H", 0.6667, 0.6667, 0.2718], ["H", 0.6667, 0.1667, 0.2718], ["H", 0.8333, 0.5, 0.2718], ["H", 0.0, 0.8333, 0.2718], ["H", 1.0, 0.3333, 0.2718], ["Ti", 0.8422, 0.4951, 0.6918], ["O", 0.8259, 0.642, 0.6724], ["O", 0.3679, 0.5822, 0.8363], ["O", 0.0227, 0.0535, 0.6722], ["O", 0.4575, 0.4353, 0.9588], ["Ti", 0.9874, 0.3176, 0.6971], ["Ti", 0.0136, 0.6729, 0.9266], ["O", 0.9842, 0.2702, 0.9078], ["O", 0.3844, 0.8519, 0.8285], ["O", 0.4203, 0.2082, 0.9106], ["N", 0.1768, 0.1706, 0.8545], ["O", 0.3132, 0.3893, 0.8987], ["Ti", 0.7779, 0.7471, 0.8116], ["O", 0.6844, 0.3128, 0.9573], ["O", 0.6709, 0.1587, 0.7753], ["Ti", 0.9356, 0.1064, 0.9322], ["Ti", 0.6624, 0.8614, 0.7611], ["O", 0.7075, 0.0946, 0.8537], ["O", 0.7076, 0.5532, 0.7906], ["O", 0.7276, 0.3492, 0.8388], ["O", 0.0805, 0.3577, 0.8548], ["O", 0.4252, 0.6702, 0.7276], ["Ti", 0.0021, 0.1461, 0.7677], ["Ti", 0.4228, 0.724, 0.8098], ["N", 0.8142, 0.9662, 0.9058], ["Ti", 0.2246, 0.9166, 0.7124], ["O", 0.9848, 0.4833, 0.673], ["O", 0.8239, 0.5768, 0.7271], ["O", 0.177, 0.7203, 0.9056], ["N", 0.8368, 0.168, 0.6767], ["O", 0.1467, 0.8929, 0.8311], ["Ti", 0.8447, 0.3462, 0.9386], ["Ti", 0.0838, 0.0174, 0.8268], ["Ti", 0.8623, 0.0019, 0.6963], ["O", 0.9398, 0.796, 0.7869], ["Ti", 0.5615, 0.5555, 0.7678], ["O", 0.9842, 0.5032, 0.959], ["Ti", 0.1314, 0.2776, 0.8847], ["N", 0.463, 0.9515, 0.9021], ["N", 0.8877, 0.866, 0.7156], ["Tb", 0.2263, 0.3578, 0.8177], ["N", 0.5385, 0.1783, 0.7248], ["Tb", 0.1845, 0.8134, 0.788], ["N", 0.1545, 0.8304, 0.9548], ["N", 0.1, 0.7935, 0.74], ["Tb", 0.5598, 0.1054, 0.8194], ["N", 0.4631, 0.0096, 0.9583], ["O", 0.3735, 0.8859, 0.722], ["Tb", 0.7321, 0.3766, 0.7609], ["Tb", 0.36, 0.2181, 0.7629], ["Tb", 0.5085, 0.5842, 0.875], ["N", 0.3496, 0.2164, 0.6739], ["Ti", 0.3681, 0.2255, 0.8706], ["O", 0.1341, 0.4785, 0.7257], ["Ti", 0.7871, 0.7846, 0.9406], ["O", 0.8943, 0.9065, 0.8385], ["O", 0.5876, 0.8126, 0.8667], ["N", 0.9905, 0.827, 0.9073], ["O", 0.3838, 0.4305, 0.7806], ["N", 0.9618, 0.971, 0.9587], ["Tb", 0.2798, 0.8729, 0.8676], ["O", 0.2485, 0.64, 0.7876], ["Ti", 0.5239, 0.0326, 0.7515], ["Ti", 0.6458, 0.9723, 0.8855], ["Ti", 0.4748, 0.8176, 0.6999], ["O", 0.1719, 0.8595, 0.6749], ["Ti", 0.1965, 0.1994, 0.6953], ["O", 0.2715, 0.1314, 0.9601], ["Ti", 0.66, 0.1796, 0.6951], ["O", 0.3398, 0.7018, 0.9586], ["O", 0.5398, 0.5174, 0.6778], ["N", 0.6644, 0.3422, 0.6754], ["Ti", 0.1092, 0.9759, 0.9377], ["O", 0.5351, 0.0074, 0.674], ["N", 0.6868, 0.8394, 0.678], ["O", 0.8311, 0.3398, 0.718], ["O", 0.2152, 0.0782, 0.7245], ["O", 0.9601, 0.5223, 0.7755], ["N", 0.6036, 0.7222, 0.7967], ["O", 0.4027, 0.0991, 0.8532], ["O", 0.322, 0.3542, 0.7187], ["Ti", 0.0963, 0.4901, 0.7672], ["N", 0.3518, 0.6696, 0.6753], ["Ti", 0.5013, 0.3474, 0.6976], ["O", 0.5559, 0.4115, 0.74], ["Ti", 0.7156, 0.7056, 0.6985], ["O", 0.7137, 0.1949, 0.9089], ["N", 0.1556, 0.3506, 0.6764], ["Ti", 0.531, 0.1258, 0.9248], ["O", 0.8953, 0.4797, 0.9066], ["O", 0.1159, 0.131, 0.9144], ["N", 0.1383, 0.1256, 0.7904], ["O", 0.3731, 0.0188, 0.7764], ["O", 0.8316, 0.9883, 0.7767], ["Tb", 0.8649, 0.3175, 0.8697], ["Ti", 0.3108, 0.3029, 0.9399], ["O", 0.7237, 0.6377, 0.8456], ["Ti", 0.6311, 0.4308, 0.8268], ["N", 0.4755, 0.3887, 0.8502], ["Ti", 0.922, 0.7572, 0.7451], ["O", 0.8544, 0.1846, 0.9592], ["O", 0.6562, 0.7966, 0.9611], ["N", 0.0487, 0.3176, 0.7836], ["O", 0.516, 0.8803, 0.7786], ["N", 0.7044, 0.6863, 0.9043], ["N", 0.6596, 0.7024, 0.7397], ["O", 0.646, 0.9727, 0.7274], ["Ti", 0.3317, 0.8349, 0.9386], ["O", 0.1714, 0.3137, 0.9589], ["Ti", 0.8387, 0.8205, 0.8816], ["Ti", 0.2982, 0.5193, 0.7046], ["O", 0.845, 0.6677, 0.9584], ["O", 0.9952, 0.1695, 0.7239], ["O", 0.5403, 0.2893, 0.7974]]}, "definitions": "The barrier for holes is the channel's valence edge less the insulator's, and that for electrons is the insulator's conduction edge less the channel's. By our own rule, the glass's valence edge passes over one filled level for every 20 anions, which in oxides usually puts it 0.2 to 0.7 eV under the highest, and with nitrogen can put it further. Its conduction edge passes over up to as many empty levels that are spread over fewer than ten atoms.", "run_times": ["r²SCAN and HSE06 on the channel's crystal in our DFT code (4 atoms): 11 s on 16 vCPUs (Intel Xeon).", "melt, quench and vibrations of the glass with PET-MAD, 6 runs (106 atoms): 1,986 to 2,286 s each on 4 vCPUs (AMD EPYC).", "r²SCAN relaxation of the glass in our DFT code, 6 runs (106 atoms): 221 to 423 s each on 16 vCPUs (Intel Xeon).", "levels of the glass in our DFT code, once with HSE06 and twice with dielectric-dependent PBE0, 6 runs (106 atoms): 435 to 721 s each on 16 vCPUs (Intel Xeon).", "melt and quench of the insulator on the channel with PET-MAD, 10 runs (282 atoms): 935 to 2,429 s each on 16 vCPUs (AMD EPYC, Intel Xeon).", "r²SCAN relaxation of the stack in our DFT code, 10 runs (372 atoms): 418 to 1,130 s each on 16 vCPUs (Intel Xeon)."]}